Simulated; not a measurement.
{"formula": "Bi4As2S3", "space_group": "P-3m1", "property": "orbital make-up of the electronic states", "method": {"name": "r²SCAN+rVV10, with Löwdin's projections of the states", "program": "our DFT code", "known_error": "In our tests on 61 crystals, our DFT code and VASP agreed within 0.05 eV on a centre and 1 point on a share nine times in ten, but another choice of orbitals often changes a share by 10 to 60% of itself, and typically moves a centre by 0.1 eV, or by 0.3 for an early metal's d and 0.7 for a metal's p."}, "notes": ["Our DFT code projects the states on free atoms' orbitals, made orthogonal by Löwdin's method, and our own script averages over energy, so counts and shares are approximate.", "A shell's centre is the mean energy of the middle 80% of its filled states, over all its element's atoms, and its marks are the means around their 10% and 90% points. Its count includes its share of the bonds, so a formally empty shell has one too.", "Energies are from the valence-band top, and states are counted down to −17 eV. A shell may have gaps between its marks, so its centre is a mean and needn't be a level. Weight in a distant band can pull a mark far out, and the centre too.", "The shares of the highest filled and the lowest empty state are means over any states that are degenerate with them. Those within 0.3 eV can differ, since a flatter band nearby can outweigh that state.", "The rest of the states lies in shells that aren't named, such as most elements' outer s, or in no orbital, as between the atoms.", "These states are calculated without spin–orbit coupling, which would split Bi 6p, and could mix or swap the make-up of the band edges.", "The remaining notes are on the crystal's structure and ground state.", "Without spin–orbit coupling, the gap in r²SCAN+rVV10 of a compound of Pb, Bi or Po can be far wider than the real one, as it is in PbTe and Bi₂Te₃.", "With spin–orbit coupling a gap in r²SCAN+rVV10 is usually too narrow, so it needn't be nearer the real one than the gap without."], "caution": "The crystal's structure or ground state is in some doubt; see the notes after the results.", "structure": {"cell": {"a": 4.109, "c": 16.236}, "sites": [["Bi", "2c", 0, 0, 0.334], ["Bi", "2d", "1/3", "2/3", 0.1126], ["As", "2d", "1/3", "2/3", 0.7886], ["S", "1a", 0, 0, 0], ["S", "2d", "1/3", "2/3", 0.418]], "relaxed_in": "r²SCAN+rVV10", "starting_structure": "a calculated one from the Alexandria database"}, "values": {"filled_shells": {"Bi 6s": {"electrons_per_atom": 1.9, "centre_eV": -10.32, "lower_mark_eV": -13.4, "upper_mark_eV": -3.5}, "Bi 6p": {"electrons_per_atom": 2.4, "centre_eV": null, "lower_mark_eV": null, "upper_mark_eV": -1.3}, "As 4s": {"electrons_per_atom": 1.7, "centre_eV": -10.08, "lower_mark_eV": -12.4, "upper_mark_eV": -6.1}, "As 4p": {"electrons_per_atom": 3.8, "centre_eV": -2.14, "lower_mark_eV": null, "upper_mark_eV": -0.4}, "S 3p": {"electrons_per_atom": 4.6, "centre_eV": -2.58, "lower_mark_eV": -5.1, "upper_mark_eV": -0.6}}, "shares_within_0.3_eV_of_the_valence_band_top_percent": {"S 3p": 39, "As 4p": 38, "Bi 6s": 13, "Bi 6p": 7, "the rest": 3}, "shares_within_0.3_eV_of_the_conduction_band_bottom_percent": {"Bi 6p": 73, "As 4s": 12, "S 3p": 3, "As 4p": 2, "Bi 6s": 1, "the rest": 10}, "shares_of_the_highest_filled_state_percent": {"As 4p": 51, "S 3p": 22, "Bi 6s": 13, "Bi 6p": 11, "As 4s": 1, "the rest": 2}, "shares_of_the_lowest_empty_state_percent": {"Bi 6p": 69, "As 4s": 18, "Bi 6s": 1, "the rest": 13}}, "ground_state": {"method": "r²SCAN+rVV10", "program": "our DFT code", "energy_above_hull_meV_per_atom": 60, "magnetic_order": "none"}, "notes_on_the_results": {"notes": ["Part of Bi 6p lies far down, among the s bands, which pull its lower mark down to −10.8 eV, and can pull its centre too, which comes out at −3.84 eV, so neither is given as a value.", "Part of As 4p lies far down, among the s bands, which pull its lower mark down to −6.8 eV, so that isn't given as a value.", "The remaining notes are on the crystal's structure and ground state.", "The crystal's relaxation moved far from the starting structure."]}, "run_times": {"this_property": ["Our DFT code, r²SCAN+rVV10 single point with density of states (9 atoms, 192 k-points, 1,024-point k-mesh for the density of states): 13 s on 16 vCPUs (AMD EPYC)."]}}